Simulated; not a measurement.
{"formula": "PrInO3", "space_group": "Pnma", "property": "point defect", "of": {"defect": "In vacancy"}, "method": {"name": "r²SCAN supercell at one k-point, searched from several starting structures in PBEsol, corrected for its size, and set against HSE06's band edges", "program": "VASP 6.6.1, with our DFT code for the band edges and the permittivity, and pydefect 0.10.1 for the correction", "known_error": "This sort of defect wasn't checked systematically, but donors' levels deeper than 0.1 eV were 0.4 eV from measured ones on average, and anion vacancies' 0.6 eV, and localised holes were up to 0.8 eV too deep; formation energies were 0.5 eV off for Schottky and Frenkel pairs, nearly all in halides, and a like calculation of neutral oxygen vacancies was 0.8 eV off."}, "notes": ["Charges from +3 to −3 were calculated, in a supercell of 80 atoms whose images lie 11.4 Å apart. There, at one mean-value k-point, away from Γ, VASP relaxed 62 defect structures with PBEsol, and then, with r²SCAN, the best at each charge that the defect held. A relaxation stops, often at its first step in the second functional, once it is predicted to gain under 4 meV more in the first or 8 meV in the second, and that gain is counted. One that runs out of steps may have up to 50 meV left. The size correction (after Kumagai and Oba) uses a static permittivity of 18 to 22 by axis.", "Aligned by the mean electrostatic potential, HSE06's valence-band top lies 0.67 eV below r²SCAN's, and its conduction-band bottom 0.14 eV above r²SCAN's, whose gap is 3.40 eV with the supercell's settings. The 4f electrons of Pr are held in the core, so any band edge, level or trapping that they would bring is left out. Unless it is said below, a deep level stays put while those edges move, so its depth changes by that edge's shift.", "The competing phases have Pr only as trivalent, so a real phase with another valence could raise the defect's least cost.", "At a charge of −1 or above, the vacancy's holes can bond the anions around it in many ways. So further starting structures brought those anions together, or moved one towards the empty site. The most promising new structures, if any, were also relaxed in r²SCAN, and count where it finds them clearly lower. A still lower one isn't ruled out. A real Pr ion may take a hole itself, and turn tetravalent, so a state or level that has holes on other atoms may not be real.", "The remaining notes are on the crystal's structure and ground state.", "Pr is calculated as trivalent, with its 4f electrons held in the core, so their moment and levels are left out. Its PAW file is pslibrary's, regenerated with an added f projector that was set by agreement with VASP.", "Pr's filled 4f level can really lie above the anions' bands, and narrow the gap greatly.", "The gap in r²SCAN is usually too narrow, unless a real 4f level lies inside it."], "caution": "Some of these results are doubtful; see the notes after them.", "structure": {"cell": {"a": 5.958, "b": 8.205, "c": 5.676}, "sites": [["Pr", "4c", 0.0606, 0.25, 0.4812], ["In", "4a", 0, 0, 0], ["O", "4c", 0.4526, 0.25, 0.6182], ["O", "8d", 0.1971, 0.5618, 0.6945]], "relaxed_in": "r²SCAN", "starting_structure": "a calculated one from the Materials Project"}, "values": {"host_band_gap_eV": 4.21, "stable_charges": [1, -2, -3], "further_charges_may_be_stable": true, "transition_levels": [{"charges": "+1/-2", "above_valence_band_eV": 1.11, "below_conduction_band_eV": 3.1}, {"charges": "-2/-3", "above_valence_band_eV": 1.3, "below_conduction_band_eV": 2.9, "kind": "hole localised at the defect"}], "formation_energy_with_fermi_level_at_valence_band_top_eV": {"+1": 4.34, "0": 5.64, "-1": 6.8, "-2": 7.66, "-3": 8.96}, "formation_energy_with_fermi_level_in_mid_gap_eV": 2.65, "growth_for_these_energies": {"favours_the_defect": "most", "chemical_potentials_from_elements_at_0_K_eV": {"In": -3.14}, "in_equilibrium_with": ["O₂ gas at 1000 K and 1 bar", "solid Pr₂O₃ from the Materials Project"]}, "opposite_growth": {"chemical_potentials_from_elements_at_0_K_eV": {"In": 0.0}, "in_equilibrium_with": ["elemental In"], "adds_to_formation_energy_eV": 3.14}, "unpaired_electrons": {"+1": 0, "-2": 1, "-3": 0}, "capture_of_a_carrier": {"charge_before": 1, "captures": "electron", "zero_phonon_line_eV": 2.9, "relaxation_energy_eV": 2.84, "mean_phonon_energy_meV": null, "huang_rhys_factor": null, "classical_barrier_to_nonradiative_capture_eV": null, "emission_peak_if_radiative_eV": null, "emission_width_at_300_K_eV": null}}, "ground_state": {"method": "r²SCAN", "program": "our DFT code", "energy_above_hull_meV_per_atom": 0, "magnetic_order_without_4f_moments": "none"}, "notes_on_the_results": {"notes": ["The level (+1/−2) takes more than one electron at once (negative U), and there the charge 0 lies 0.20 eV higher and −1 lies 0.25 eV higher. At the level (−2/−3) the hole is localised on a single O (one with 1 In and 3 Pr neighbours). Its energy is taken from the orbital that it empties, in the distorted cell with that orbital filled, since r²SCAN would spread it out, and moves with the valence-band top from r²SCAN to HSE06.", "At a charge of −3, its 6 nearest O (at first 2.17 Å away) move about 0.1 Å outwards. At a charge of +1, one O atom nearby moves 1.8 Å, and then has 2 O at 1.45 to 1.48 Å. At a charge of +3, one O atom nearby moves 1.4 Å towards the site, and then has 2 O at 1.39 to 1.61 Å, while one other O atom moves 1.3 Å towards the site, and 4 atoms have between them formed 2 O–O bonds of 1.39 to 1.42 Å. At a charge of −2 the defect has the localised hole. 74% of its orbital is on one O. The O's bond to In, of 2.08 Å, lengthens by 0.09 Å, and its 3 bonds to Pr, of 2.28 to 2.68 Å, lengthen by between 0.09 and 0.14 Å.", "At a charge of −1 it or the atoms near it can rearrange, but the best such structure that was found misses being stable by 0.25 eV where it comes nearest: one O atom nearby moves 1.2 Å, and then has 1 O at 1.49 Å.", "At a charge of +1 the defect can capture an electron from the conduction-band bottom, which frees 2.90 eV. The atoms then rearrange, by 15.5 amu^½ Å in mass-weighted distance, and give 2.84 eV to phonons, so the emission peaks at 0.07 eV. Of that relaxation, 0.30 eV is the correction for the cell's size, mostly for the ions' polarisation beyond it. The motion and its forces are only those within the cell. An atom moves by 1.5 Å or more, so that distance is too long if a like site lies nearer. By the forces that set off that motion, the phonons' mean energy is 30 meV, and so the Huang–Rhys factor is 93. That makes the band 0.69 eV wide at half its height in the cold, and 0.95 eV at 300 K. The two states' parabolas cross 0.00 eV up, which is the classical barrier to capture without light. Any error in HSE06's gap passes into these energies. This capture is at the level (+1/0), 1.30 eV above the valence-band top and 2.90 eV below the conduction-band bottom. That isn't among the levels above, since the state at a charge of 0 misses being stable by 0.20 eV where it comes nearest. In that state, with one unpaired electron and 81% of the atoms' spin on three O, one O atom nearby moves 1.3 Å, and then has 1 O at 1.40 Å. One pair of parabolas doesn't describe so long a move, so the phonons' energy, the Huang–Rhys factor and the barrier can't be trusted. By these energies so much of what the capture frees goes to phonons that it would hardly give light, so its peak and width are only for information. In our tests in GaN, this method's emission peaks were 0.15 to 0.9 eV too low.", "These further numbers aren't settled. A state at a charge of +2 isn't counted, since this method can't put a further, loosely held hole on the same footing as the trapped first one. If it is counted, then by r²SCAN's own states, at +3, +2, +1, 0, −1, −2 and −3, without the trapped one, (+3/+2) lies 0.35 eV above the valence-band top, and (+2/+1) lies 0.58 eV above the valence-band top.", "At a charge of +3, but for the move of the valence-band top to HSE06's, holes are bound hardly more deeply than in the perfect crystal, if at all, and may lie on the host. So that charge isn't counted. The charge +2 came out stable among r²SCAN's own states, so the level that skips it may be false. By this method a hole also traps itself in the perfect crystal, by 0.27 eV, so no more than the rest of its depth binds it to the defect. Whether a charge more positive than +1 is stable isn't known, since that turns on an energy that this method can't give.", "These numbers aren't settled, and are only for information. With the Fermi level at the valence-band top, the formation energy came out at 3.41 eV at a charge of +3. Counted from the valence-band top, the runs put the level (+3/+1) at 0.47 eV.", "O₂ is taken as no richer than at 1000 K and 1 bar, and all else is at 0 K. With the Fermi level less than 1.22 eV below the conduction-band bottom its energy is below zero, so it would form until it had pushed the Fermi level back.", "The size correction reaches 1.6 eV, so the energy at a charge of −3 is less sure. Only the nearest neighbours are listed, so longer bonds may be left out. HSE06 often makes so wide a gap too narrow, by a few tenths of an eV or, in the widest, by over 2 eV, so levels may lie further from one edge or both than is given, and one just inside the true gap may be missed. The edges' error also passes into the formation energies of charged states, and of those with a shallow or localised carrier.", "The remaining notes are on the crystal's structure and ground state.", "Learned potentials relaxed some other structures of this formula and put them higher, and DFT didn't calculate them, so one may still be lower."]}, "run_times": {"this_property": ["Our DFT code, r²SCAN single point (20 atoms, 36 k-points): 7 s on 4 vCPUs (AMD EPYC 9R45).", "Our DFT code, HSE06 single point with band energies (20 atoms, 24 k-points, bands at 2 k-points): 57 s on 16 vCPUs (AMD EPYC).", "Our DFT code, r²SCAN single point with band energies (20 atoms, 64 k-points, bands at 4 k-points): 18 s on 4 vCPUs (Intel Xeon 6975P-C).", "Our DFT code, r²SCAN DFPT Γ-point phonons, permittivity and Born charges with their ground state (20 atoms, 36 k-points, 144-point k-mesh for the field's response in a reduced basis): 27 min on 4 vCPUs (Intel Xeon 6975P-C).", "pydefect, finite-size charge corrections, 80 runs: 2 to 6 s each on 4 vCPUs, summing to 3.3 min.", "Its runs, timed or not, include those on the perfect crystal, and any on an element, but not those behind its hull of competing phases."]}}